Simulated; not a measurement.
{"formula": "AsOF3", "space_group": "P1", "property": "lattice thermal conductivity", "of": {"temperature_K": 600}, "method": {"name": "the phonons' Boltzmann equation with three-phonon, four-phonon and isotope scattering, and wave-like tunnelling between branches, on forces from r²SCAN+rVV10", "program": "The DFT code, phono3py 4.13 and FourPhonon 1.3, with our own scripts for the force constants", "known_error": "In our tests near 300 K, some in PBEsol, crystals that were too anharmonic for this method or had imaginary modes came out at 0.3 to 4 times the measured value."}, "notes": ["The crystal is taken as perfectly ordered, and any mixing of its elements on one kind of site, as in a solid solution, would usually lower the conductivity, and greatly if their masses differ widely.", "An element's sites are numbered in the order in which the structure lists them.", "Wavevectors q are in the reciprocal axes of the conventional cell.", "The remaining notes are on the crystal's structure and ground state.", "The gap of a halide in r²SCAN+rVV10 is typically 25 to 35% too narrow, by our tests."], "caution": "Some of these results are doubtful; see the notes after them.", "structure": {"cell": {"a": 5.243, "b": 5.217, "c": 5.27, "alpha": 87.98, "beta": 89.53, "gamma": 118.24}, "sites": [["As", "1a", 0, 0, 0], ["As", "1a", 0.4631, 0.8789, 0.6945], ["O", "1a", 0.1859, 0.7917, 0.8968], ["O", "1a", 0.6999, 0.7674, 0.7862], ["F", "1a", -0.1579, 0.7373, 0.237], ["F", "1a", 0.2812, 0.2141, 0.1847], ["F", "1a", 0.6341, 0.2287, 0.5958], ["F", "1a", 0.3281, 0.7146, 0.4262], ["F", "1a", 0.7966, 0.168, 0.0846], ["F", "1a", 1.1552, 0.2447, 0.7416]], "relaxed_in": "r²SCAN+rVV10", "starting_structure": "a guess, made by putting other elements into another crystal's structure, and relaxing or resizing it with learned potentials"}, "values": {"conductivity_W_per_m_K": null}, "ground_state": {"method": "r²SCAN+rVV10", "program": "dft", "energy_above_hull_meV_per_atom": 6, "magnetic_order": "none"}, "notes_on_the_results": {"notes": ["The conductivity isn't settled, since the calculation gives its phonons a mean width of 14.5% of their frequencies, which is too wide for the method, whose limit is 8%. That width may be the method's error, since the crystal has stiff bonds, with phonons up to 942 cm⁻¹, and where such bonds swing, as in a molecular ion, this method can overstate four-phonon scattering. Without four-phonon scattering, whose calculated rates are unsure once they are so high, the mean width would be 5.2%. The fitted force constants give no imaginary phonon.", "Much of the heat would pass by tunnelling between modes, which this method overestimates in a crystal of weakly bound layers, chains or molecules. The solution itself came to 0.74 W/(m K), as a mean over directions. That and the figures below may be far off, and count as no values. In our tests, crystals that were too anharmonic mostly came out at 0.4 to 0.9 times their measured conductivities, but CuI at 4 times. The force constants were fitted to the forces in 296 randomly displaced supercells, with Born charges found by perturbation theory with r²SCAN.", "By direction, the solution came to 1.09 W/(m K) along a, 0.63 along b and 0.61 along c, and its principal values are 0.52, 0.62 and 1.09. The lowest lies 12° from the normal to a and c. The lowest isn't settled, since much of it is tunnelling between modes, which this method overestimates across weakly bound layers or chains. The middle principal value, 0.62, may be too high, since 72% of it is tunnelling between modes, which this method overestimates across weakly bound chains or molecules.", "The heat capacity is 2.97 MJ/(m³ K). In displacements as large as classical thermal motion's, the cubic forces are 20% of the harmonic ones. The strongest bonds set that figure, which says little of a loosely held atom. Over all the modes, most of which carry little heat, the phonons' widths are on average 14.5% of their frequencies, and would be 5.2% without four-phonon scattering. Four-phonon collisions make 47% of the scattering of those that carry the heat.", "Half of the heat is carried by phonons below 51 cm⁻¹, and nine tenths below 385, in a spectrum that reaches 942 and whose widest gap runs from 405 to 484. Half is carried by free paths of over 0.84 nm, in modes that hold 2.6% of the heat capacity. Half is carried by phonons that are faster than 1.8 km/s, and half by those that live longer than 0.48 ps. These medians follow whichever modes still carry the heat, so more scattering can raise them.", "By frequency, in steps of 100 cm⁻¹ from zero, the shares of the heat are 60, 9, 12, 11, 1, 1, 0, 1 and 3%, with 2% above 900. By branch, counted from the lowest at each wavevector, the first 6 carry 20, 22, 14, 2, 2 and 2%, and the other 24 together 37%.", "These are the 8 modes with the largest shares of the heat on this mesh of 729 wavevectors, each with its number of equivalent wavevectors, its frequency, speed and lifetime, and their joint share: branch 2 at q = (0, 0, 1/9), ×2, 16 cm⁻¹, 2.8 km/s, 7.1 ps, 3.2%; branch 3 at q = (1/9, −1/9, 0), ×2, 33 cm⁻¹, 3.8 km/s, 1.6 ps, 1.4%; branch 2 at q = (1/9, 0, 0), ×2, 17 cm⁻¹, 2.3 km/s, 4.3 ps, 1.4%; branch 3 at q = (0, 1/9, 0), ×2, 25 cm⁻¹, 2.9 km/s, 2.5 ps, 1.3%; branch 2 at q = (1/9, −1/9, 0), ×2, 20 cm⁻¹, 2.4 km/s, 3.5 ps, 1.3%; branch 1 at q = (1/9, 0, 0), ×2, 15 cm⁻¹, 2.1 km/s, 3.6 ps, 1.0%; branch 1 at q = (0, 1/9, −1/9), ×2, 19 cm⁻¹, 2.1 km/s, 4.1 ps, 0.9%; branch 3 at q = (1/9, −1/9, 1/9), ×2, 43 cm⁻¹, 4.0 km/s, 1.0 ps, 0.8%. The modes nearest Γ also stand for the longer waves that the mesh misses, so their shares, and those of the lowest frequencies, depend on the mesh. The four-phonon rates are sampled at random, so the lifetime and share of a mode that is scattered mostly that way can be far off.", "It would be 53% higher without four-phonon scattering, the same with one isotope of each element, and the same by relaxation times. Tunnelling between modes gives 64% of it, or 0.48 W/(m K), which is left out of the shares of the heat above. Our own correction for the longest sound waves, which phono3py's mesh samples poorly, gives 3% of the conductivity. In grains of 100 nm, whose walls scatter every phonon, it is 0.74 W/(m K), or 100% as much. That includes 0.48 W/(m K) of tunnelling, which was calculated again with the walls' scattering added to the modes' widths. Of the heat in those grains, tunnelling aside, half is carried below 53 cm⁻¹ and nine tenths below 387, and the lowest three branches carry 55%. Tunnelling isn't calculated again for the mean values without four-phonon scattering and with one isotope of each element, but is held at 0.48 W/(m K).", "By the fitted force constants, the lowest optical mode at Γ is 52 cm⁻¹, with 74% of its kinetic energy on F (28% on F2 and 23% on F1), 13% on As and 12% on O (11% on O2); and the lowest mode of the waves that double the cell, at q = (0, 1/2, 0), is 21 cm⁻¹, with 47% of its kinetic energy on As (24% on As1 and 22% on As2) and 45% on F (10% on F3). Under 40 cm⁻¹ the fit can be off by tens of cm⁻¹, and can hide a weak instability. A mode can be low because its atoms are heavy, so these shares needn't show which atom is held most loosely.", "At 600 K its phonons are strongly damped. Heat then also shifts their frequencies, which is left out, and can change the value by a third or more. The widths and the four-phonon share may be too high, and the conductivity too low, since the crystal has stiff bonds, with phonons up to 942 cm⁻¹, and where such bonds swing, as in a molecular ion, this method can overstate four-phonon scattering.", "A separate calculation of its harmonic spectrum, by frozen waves, found no imaginary mode at its own wavevectors.", "The remaining notes are on the crystal's structure and ground state.", "The crystal's relaxation moved far from the starting structure.", "The crystal lies 6 meV per atom above another structure of this formula, one from our own calculations in space group P-1, made of separate As₄O₄F₁₂ molecules."]}, "run_times": {"this_property": ["Drawing of randomly displaced supercells: 3 s on 4 vCPUs (AMD EPYC).", "r²SCAN+rVV10 single point, 176 runs: from 5 s to 22 s (both of those: 50 atoms, 2×2×2 k-mesh) on 16 vCPUs (AMD EPYC), summing to 27 min.", "r²SCAN+rVV10 single point, 124 runs: from 10 s (30 atoms, 9 k-points) to 18 s (40 atoms, 2×2×2 k-mesh) on 4 vCPUs (AMD EPYC), summing to 28 min.", "r²SCAN DFPT permittivity and Born charges with their ground state (10 atoms, 90 k-points, further k-points of its own for the field's response): 23 s on 16 vCPUs (AMD EPYC).", "phono3py and FourPhonon, phonon Boltzmann transport with three-phonon scattering and randomly sampled four-phonon processes, after a fit of force constants to given forces (10 atoms, 729 three-phonon q-points): 17 min on 16 vCPUs (AMD EPYC).", "Together these used 13 vCPU-hours."]}}